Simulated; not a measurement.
{"formula": "CsCoHP3O10", "space_group": "C2", "property": "Bader charges", "method": {"name": "r²SCAN+U (U = 2.3 eV on Co), with Bader's analysis of the density", "program": "our DFT code", "known_error": "In our tests on over 100 crystals, our DFT code's and VASP's mean charges of an element differed by 0.01 e in the median, and by about 0.3 e at most, in perchlorates, where our DFT code's match a calculation with all the electrons."}, "notes": ["Sites are numbered by element in the order of the structure's list, and are given only where an element's atoms differ by 0.05 e or more.", "A Bader charge is not an oxidation state: in a salt it's usually smaller, and in an alloy it also counts how the atoms share the space.", "Our own script averages the atoms' charges, and gives any maximum of the density on a bond between two like atoms of a non-metal or metalloid to those atoms.", "The remaining notes are on the crystal's structure and ground state.", "In our tests on oxides, the gap in r²SCAN with a U missed measured ones by 0.5 eV on average, and was about as often too wide as too narrow.", "r²SCAN+U can choose the wrong magnetic order, or give one to a crystal that really has none."], "structure": {"cell": {"a": 9.096, "b": 8.813, "c": 6.302, "beta": 112.45}, "sites": [["Cs", "2a", 0, 0, 0], ["Co", "2b", 0, 0.6668, 0.5], ["H", "2b", 0, 0.2557, 0.5], ["P", "2a", 0, 0.5687, 0], ["P", "4c", 0.1802, 0.3848, 0.3948], ["O", "4c", 0.0587, 0.2586, 0.3591], ["O", "4c", 0.0553, 0.6589, 0.8435], ["O", "4c", 0.1419, 0.4582, 0.1419], ["O", "4c", 0.1503, 0.8328, 0.529], ["O", "4c", 0.1636, 0.5111, 0.5485]], "relaxed_in": "r²SCAN+U (U = 2.3 eV on Co)", "starting_structure": "a calculated one from the Open Quantum Materials Database"}, "values": {"mean_charges_e": {"Cs": 0.94, "Co": 1.92, "H": 0.67, "P": 3.88, "O": -1.52}, "charges_of_unlike_sites_e": {"O1": -1.51, "O2": -1.51, "O3": -1.6, "O4": -1.49, "O5": -1.47}, "mean_basin_volumes_Å3": {"Cs": 38.1, "Co": 7.5, "H": 1.1, "P": 2.9, "O": 16.6}}, "ground_state": {"method": "r²SCAN+U", "program": "our DFT code", "energy_above_hull_meV_per_atom": 0, "magnetic_order": "antiferromagnetic", "kind_of_order_is_decided_in_this_method": false}, "notes_on_the_results": {"notes": ["The basins leave out 5% of the cell, where the density is under 0.001 electrons per bohr³."]}, "run_times": {"this_property": ["Our DFT code, r²SCAN+U single point with Bader charges (32 atoms, 84 k-points, spin-polarised): 66 s on 16 vCPUs (Intel Xeon)."]}}